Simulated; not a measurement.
{"formula": "Ni2AlSi3", "space_group": "C222_1", "property": "orbital make-up of the electronic states", "method": {"name": "r²SCAN, with Löwdin's projections of the states", "program": "our DFT code", "known_error": "In our tests on 61 crystals, our DFT code and VASP agreed within 0.05 eV on a centre and 1 point on a share nine times in ten, but another choice of orbitals often changes a share by 10 to 60% of itself, and typically moves a centre by 0.1 eV, or by 0.3 for an early metal's d and 0.7 for a metal's p."}, "notes": ["Our DFT code projects the states on free atoms' orbitals, made orthogonal by Löwdin's method, and our own script averages over energy, so counts and shares are approximate.", "A shell's centre is the mean energy of the middle 80% of its filled states, over all its element's atoms, and its marks are the means around their 10% and 90% points. Its count includes its share of the bonds, so a formally empty shell has one too.", "Energies are from the Fermi level, and states are counted down to −12 eV, or −17 for Al 3p and Si 3p. A shell may have gaps between its marks, so its centre is a mean and needn't be a level. Weight in a distant band can pull a mark far out, and the centre too.", "Densities of states are of both spins, and are converged to about 5%, except beside narrow peaks and in dips. Those at the Fermi level are averaged over about 0.1 eV, so beside a steep edge they take in its tail.", "The rest of the states lies in shells that aren't named, such as most elements' outer s, or in no orbital, as between the atoms. Most metals' empty p shells aren't projected on, so their neighbours' counts and shares take in part of that weight."], "structure": {"cell": {"a": 5.465, "b": 10.385, "c": 5.462}, "sites": [["Ni", "4b", 0, 0.1344, 0.25], ["Ni", "4b", 0, 0.3659, 0.25], ["Al", "4a", 0.247, 0, 0], ["Si", "4a", 0.7449, 0, 0], ["Si", "8c", 0.1544, 0.2508, 0.9053]], "relaxed_in": "r²SCAN", "starting_structure": "a calculated one, made by putting other elements into a structure from the Materials Project or the Crystallography Open Database and relaxing it with the learned potential PET-OMat"}, "values": {"filled_shells": {"Ni 3d": {"electrons_per_atom": 8.9, "centre_eV": -3.28, "lower_mark_eV": -5.1, "upper_mark_eV": -1.9}, "Al 3p": {"electrons_per_atom": 2.2, "centre_eV": -5.16, "lower_mark_eV": -11.0, "upper_mark_eV": -1.4}, "Si 3p": {"electrons_per_atom": 2.8, "centre_eV": -4.69, "lower_mark_eV": -9.5, "upper_mark_eV": -1.3}}, "states_at_the_fermi_level_per_eV_per_atom": 0.16, "mean_states_per_eV_per_atom_in_ranges_from_the_fermi_level": {"−1.5 to 0 eV": 0.28, "−0.3 to 0 eV": 0.16, "0 to 0.3 eV": 0.17, "0 to 1.5 eV": 0.25}, "shares_at_the_fermi_level_percent": {"Si 3p": 42, "Ni 3d": 28, "Al 3p": 11, "the rest": 18}, "states_at_the_fermi_level_per_eV_per_atom_of_its_element": {"Ni 3d": 0.14, "Al 3p": 0.11, "Si 3p": 0.14}}, "ground_state": {"method": "r²SCAN", "program": "our DFT code", "energy_above_hull_meV_per_atom": 59, "magnetic_order": "none"}, "notes_on_the_results": {"notes": ["Within 1.5 eV of the Fermi level the density of states, per eV and atom and averaged over about 0.1 eV, is highest (0.53) at −1.45 eV. Within 1.5 eV of the Fermi level it is lowest (0.16) at the Fermi level.", "The remaining notes are on the crystal's structure and ground state.", "The crystal lies 59 meV per atom above another structure of this formula, one from our own calculations in space group P-4m2."]}, "run_times": {"this_property": ["Our DFT code, r²SCAN single point with density of states (12 atoms, 448 k-points, 2,352-point k-mesh for the density of states): 40 s on 16 vCPUs (AMD EPYC)."]}}